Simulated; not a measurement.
{"property": "energy of a planar fault in a random alloy", "host": "CdTe", "host_structure": "zinc-blende", "alloy": "none", "fault": "intrinsic stacking fault on (1 1 1)", "series": ["The intrinsic stacking fault on (1 1 1) in zinc-blende Cd(1−x)Zn(x)Te", "The intrinsic stacking fault on (1 1 1) in zinc-blende Cd(1−x)Mg(x)Te"], "definition": "The energy is the excess over the same cell before it slips, for each unit of area. This is a pure end of the alloys' series, in their cell and settings, which are less converged than those of a pure crystal's own record.", "method": "r²SCAN in our DFT code, with plane waves and PAW, in a leaning periodic cell of 144 atoms with no vacuum, and one fault in its 23 Å. Its volume and atoms were relaxed. After each slip the atoms and the cell's height relaxed again. The plane waves faded out smoothly about a cutoff of 390 eV, with Gaussian smearing of 0.02 eV, and energies are taken to zero width. The k-mesh was 2×2×1, shifted off Γ. Our DFT code's search for lower electronic states ran on each final structure, and included magnetic ones. HSE06 and PBEsol repeated it as single points on r²SCAN's structures, at 300 and 300 eV. The structures were scaled by 0.990 for PBEsol, which brings the pure host to that functional's own volume. As one of a random few per cent, r²SCAN's single points were repeated in VASP 6.6.1, at 520 eV and from our DFT code's moments. There is no spin–orbit coupling, and no vibration or temperature.", "known_errors": "The changes from the pure host missed their check against six measured alloys, of Cu, Ag, Ni and Ge. All fell, as measured, but five fell too far, and the median error was 91% (19 mJ/m²). In Cu that can take the energy below zero, where the measured ones stay positive. The one semiconductor was GeSi, whose measured change is within its own error. Real alloys needn't be random. Denser k-meshes moved three metallic alloys' energies by about 2 mJ/m² or less, which is up to a third of a small one. Six pure metals in this short cell were within 3 mJ/m² of their own records, which is 16% for Ag. Dilute cells from different seeds can be alike, and then understate the error.", "fault_energy_mJ_per_m2": {"r2SCAN": 9.0, "HSE06": 9.0, "PBEsol": 11.3, "r2SCAN in VASP": 9.3}, "agreement": "The methods agree on the sign. They span 2.3, or 24% of their mean size.", "at_the_fault_r2SCAN": {"on_the_coarser_mesh_mJ_per_m2": 9.0, "expansion_along_the_normal_ang": 0.015, "bonds_across_a_plane": {"Cd–Te": {"count": 36.0, "mean_ang": 2.841}}}, "before_the_slip_r2SCAN": {"a_ang": 6.558, "a_over_the_host's": 1.0, "bonds_in_the_cell": {"Cd–Te": {"count": 288.0, "mean_ang": 2.84}}, "mean_bader_charges_e": {"Cd": 0.62, "Te": -0.62}, "cell_ang": [[13.911, -8.031, 0.0], [0.0, 16.063, 0.0], [0.0, 0.0, 22.716]], "atoms_ang": ["Cd 2.318 1.339 0.473", "Cd 4.637 5.354 0.473", "Cd 6.955 1.339 0.473", "Cd 9.274 5.354 0.473", "Cd 11.592 1.339 0.473", "Cd 0.000 13.386 0.473", "Cd 2.318 9.370 0.473", "Cd 4.637 -2.677 0.473", "Cd 6.955 9.370 0.473", "Cd 9.274 -2.677 0.473", "Cd 11.592 -6.693 0.473", "Cd 0.000 5.354 0.473", "Te 2.318 1.339 3.313", "Te 4.637 5.354 3.313", "Te 6.955 1.339 3.313", "Te 9.274 5.354 3.313", "Te 11.592 1.339 3.313", "Te 0.000 13.386 3.313", "Te 2.318 9.370 3.313", "Te 4.637 -2.677 3.313", "Te 6.955 9.370 3.313", "Te 9.274 -2.677 3.313", "Te 11.592 -6.693 3.313", "Te 0.000 5.354 3.313", "Cd 4.637 2.677 4.259", "Cd 6.955 6.693 4.259", "Cd 9.274 2.677 4.259", "Cd 11.592 6.693 4.259", "Cd 0.000 10.708 4.259", "Cd 2.318 -1.339 4.259", "Cd 4.637 10.708 4.259", "Cd 6.955 -1.339 4.259", "Cd 9.274 -5.354 4.259", "Cd 11.592 -1.339 4.259", "Cd 0.000 2.677 4.259", "Cd 2.318 6.693 4.259", "Te 4.637 2.677 7.099", "Te 6.955 6.693 7.099", "Te 9.274 2.677 7.099", "Te 11.592 6.693 7.099", "Te 0.000 10.708 7.099", "Te 2.318 -1.339 7.099", "Te 4.637 10.708 7.099", "Te 6.955 -1.339 7.099", "Te 9.274 -5.354 7.099", "Te 11.592 -1.339 7.099", "Te 0.000 2.677 7.099", "Te 2.318 6.693 7.099", "Cd 0.000 0.000 8.045", "Cd 2.318 4.016 8.045", "Cd 4.637 0.000 8.045", "Cd 6.955 4.016 8.045", "Cd 9.274 0.000 8.045", "Cd 11.592 4.016 8.045", "Cd 0.000 8.031 8.045", "Cd 2.318 12.047 8.045", "Cd 4.637 8.031 8.045", "Cd 6.955 -4.016 8.045", "Cd 9.274 8.031 8.045", "Cd 11.592 -4.016 8.045", "Te 0.000 0.000 10.885", "Te 2.318 4.016 10.885", "Te 4.637 0.000 10.885", "Te 6.955 4.016 10.885", "Te 9.274 0.000 10.885", "Te 11.592 4.016 10.885", "Te 0.000 8.031 10.885", "Te 2.318 12.047 10.885", "Te 4.637 8.031 10.885", "Te 6.955 -4.016 10.885", "Te 9.274 8.031 10.885", "Te 11.592 -4.016 10.885", "Cd 2.318 1.339 11.831", "Cd 4.637 5.354 11.831", "Cd 6.955 1.339 11.831", "Cd 9.274 5.354 11.831", "Cd 11.592 1.339 11.831", "Cd 0.000 13.386 11.831", "Cd 2.318 9.370 11.831", "Cd 4.637 -2.677 11.831", "Cd 6.955 9.370 11.831", "Cd 9.274 -2.677 11.831", "Cd 11.592 -6.693 11.831", "Cd 0.000 5.354 11.831", "Te 2.318 1.339 14.671", "Te 4.637 5.354 14.671", "Te 6.955 1.339 14.671", "Te 9.274 5.354 14.671", "Te 11.592 1.339 14.671", "Te 0.000 13.386 14.671", "Te 2.318 9.370 14.671", "Te 4.637 -2.677 14.671", "Te 6.955 9.370 14.671", "Te 9.274 -2.677 14.671", "Te 11.592 -6.693 14.671", "Te 0.000 5.354 14.671", "Cd 4.637 2.677 15.617", "Cd 6.955 6.693 15.617", "Cd 9.274 2.677 15.617", "Cd 11.592 6.693 15.617", "Cd 0.000 10.708 15.617", "Cd 2.318 -1.339 15.617", "Cd 4.637 10.708 15.617", "Cd 6.955 -1.339 15.617", "Cd 9.274 -5.354 15.617", "Cd 11.592 -1.339 15.617", "Cd 0.000 2.677 15.617", "Cd 2.318 6.693 15.617", "Te 4.637 2.677 18.457", "Te 6.955 6.693 18.457", "Te 9.274 2.677 18.457", "Te 11.592 6.693 18.457", "Te 0.000 10.708 18.457", "Te 2.318 -1.339 18.457", "Te 4.637 10.708 18.457", "Te 6.955 -1.339 18.457", "Te 9.274 -5.354 18.457", "Te 11.592 -1.339 18.457", "Te 0.000 2.677 18.457", "Te 2.318 6.693 18.457", "Cd 0.000 0.000 19.403", "Cd 2.318 4.016 19.403", "Cd 4.637 0.000 19.403", "Cd 6.955 4.016 19.403", "Cd 9.274 0.000 19.403", "Cd 11.592 4.016 19.403", "Cd 0.000 8.031 19.403", "Cd 2.318 12.047 19.403", "Cd 4.637 8.031 19.403", "Cd 6.955 -4.016 19.403", "Cd 9.274 8.031 19.403", "Cd 11.592 -4.016 19.403", "Te 0.000 0.000 22.243", "Te 2.318 4.016 22.243", "Te 4.637 0.000 22.243", "Te 6.955 4.016 22.243", "Te 9.274 0.000 22.243", "Te 11.592 4.016 22.243", "Te 0.000 8.031 22.243", "Te 2.318 12.047 22.243", "Te 4.637 8.031 22.243", "Te 6.955 -4.016 22.243", "Te 9.274 8.031 22.243", "Te 11.592 -4.016 22.243"]}, "run_times": ["r²SCAN relaxation of the perfect crystal, in our DFT code (2 atoms): 9 s on 8 vCPUs (AMD EPYC).", "r²SCAN relaxation and single point of the perfect alloy, in our DFT code (144 atoms): 467 s on 16 vCPUs (AMD EPYC 9755).", "r²SCAN relaxation and single point of the alloy, slipped on one plane, in our DFT code (144 atoms): 348 s on 16 vCPUs (AMD EPYC).", "HSE06 single points on r²SCAN's structures, in our DFT code (144 atoms): 1,049 s on 32 vCPUs (AMD EPYC).", "PBEsol search for the perfect crystal's volume, in our DFT code (2 atoms): 4 s on 8 vCPUs (AMD EPYC).", "PBEsol single points on r²SCAN's structures, in our DFT code, 2 runs (144 atoms): 81 to 100 s each on 16 vCPUs (AMD EPYC 9755, Intel Xeon 6975P-C)."]}